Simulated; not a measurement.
{"formula": "TlInMo2O8", "space_group": "Pnma", "property": "refractive index and optical absorption", "method": {"name": "r²SCAN by independent particles, moved to HSE06's gap, without excitons, local fields, phonons or spin–orbit coupling", "program": "dft", "known_error": "In our tests on 54 crystals with direct gaps over 1.2 eV, it missed the refractive index measured below the gap by 3% on average, while Abbe numbers were about a quarter too high, and absorption near the edge was often only half the measured."}, "notes": ["If p, d or f levels of Tl form a band edge, spin–orbit coupling mixes them, which can brighten a weak or forbidden transition, though not one that parity forbids, and can shrink the spread between polarisations.", "The onsets share the error of HSE06's gap. In our tests on 35 oxides of early transition metals to which it gave over 4 eV, HSE06's gap was always wider than the measured one, mostly an edge of absorption, by 1.0 eV on average.", "Coordinates of k are in the reciprocal axes of the conventional cell.", "The remaining notes are on the crystal's structure and ground state.", "In a wide-gap oxide of Ti, V, Nb, Ta, Mo or W, the gap in r²SCAN is typically 0 to 15% below the measured edge of absorption, by our tests."], "values": {"refractive_index_at_long_wavelengths": 2.0, "electronic_permittivity": 4.01, "refractive_index_at_589_nm": 2.06, "refractive_index_at_589_nm_by_polarisation": {"along a": 2.06, "along b": 2.04, "along c": 2.07}, "birefringence_at_long_wavelengths": 0.028, "birefringence_at_589_nm": 0.03, "abbe_number": 27, "onset_of_direct_absorption_at_1_per_μm_eV": 5.01, "onset_above_band_gap_eV": 0.13, "onset_of_direct_absorption_at_10_per_μm_eV": 5.36, "direct_absorption_at_589_nm_per_μm": 0, "efficiency_of_an_ideal_solar_cell_0.5_μm_thick_by_direct_absorption_percent": 0.0}, "structure": {"cell": {"a": 15.113, "b": 5.873, "c": 8.946}, "sites": [["Tl", "4c", 0.1254, 0.25, 0.0675], ["In", "4c", 0.3885, 0.25, 0.192], ["Mo", "4c", 0.2182, 0.25, 0.4966], ["Mo", "4c", 0.4641, 0.25, 0.7874], ["O", "4c", 0.1374, 0.25, 0.3612], ["O", "4c", 0.3218, 0.25, 0.4014], ["O", "4c", 0.3607, 0.25, 0.7067], ["O", "4c", 0.4572, 0.25, 0.984], ["O", "8d", 0.0231, 0.0048, 0.7786], ["O", "8d", 0.2027, 0.5024, 0.605]], "relaxed_in": "r²SCAN", "starting_structure": "a calculated one from the Materials Project"}, "ground_state": {"method": "r²SCAN", "program": "dft", "energy_above_hull_meV_per_atom": 0, "magnetic_order": "none"}, "notes_on_the_results": {"notes": ["Every transition is moved up by 0.82 eV, which makes the least direct gap 5.01 eV, as in HSE06. The band gap in HSE06 is 4.89 eV, and without phonons nothing is absorbed between the two.", "The transition across r²SCAN's least direct gap, at a point near k = (0, 0.43, 0.11), is weak: its Kane energy 2|p|²/m is 0.15 eV, as a mean over polarisations (0.40 along a, 0.02 along b and 0.02 along c). Several states lie at each end, and the Kane energy is summed over those at one end. The first transition at that point whose mean Kane energy is 1 eV or more lies 0.56 eV higher.", "Some polarisation reaches 1 per μm at 5.01 eV, and at 5.15 eV all of them do, a spread of 0.14 eV. By axis, it is first reached at 5.01 eV along a, 5.15 eV along b and 5.07 eV along c.", "Up to 12 eV, the mean ε₂, smoothed by 0.1 eV, has peaks of 6.6 at 5.9 eV and 6.5 at 8.2 eV."]}, "run_times": {"this_property": ["HSE06 single point with band energies (48 atoms, 8 k-points, bands at 6 k-points): 48 s on 32 vCPUs (AMD EPYC).", "r²SCAN single point with independent-particle optics (48 atoms, 24 k-points, 12-point k-mesh for the optics, 404 bands, k·p interpolation between the k-points): 68 s on 16 vCPUs (AMD EPYC).", "r²SCAN single point with independent-particle optics (48 atoms, 24 k-points, 1 k-point for the optics, 128 empty bands): 45 s on 16 vCPUs (AMD EPYC).", "Together these used 56 vCPU-minutes."]}}